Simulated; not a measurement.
{"formula": "CaY2Rh2", "space_group": "P4/mbm", "property": "electric field gradients and quadrupole couplings", "method": {"name": "r²SCAN", "program": "dft", "known_error": "In our tests on 74 crystals, 83 quadrupole couplings of various elements lay typically 10% from the measured ones, and within 25% four times in five, though small ones can be far off."}, "notes": ["The gradients are for atoms at rest. Vzz is the tensor's principal value of largest size. A coupling is the size of eQVzz/h, for the isotope's tabulated quadrupole moment Q (Stone, IAEA, INDC(NDS)-0833, 2021)."], "caution": "Some of these results are doubtful; see the notes after them.", "values": {"sites": {"Ca": {"Vzz_1e21_V_per_m2": 4.23, "asymmetry": 0.0, "Vzz_axis": "along c", "isotope": "43Ca", "quadrupole_coupling_size_MHz": 4.17, "highest_NQR_line_MHz": 0.894}, "Y": {"Vzz_1e21_V_per_m2": 4.54, "asymmetry": 0.03}, "Rh": {"Vzz_1e21_V_per_m2": 0.92, "asymmetry": 0.73}}}, "structure": {"cell": {"a": 7.948, "c": 3.617}, "sites": [["Ca", "2a", 0, 0, 0], ["Y", "4h", 0.1501, 0.6501, 0.5], ["Rh", "4g", 0.3556, 0.8556, 0]], "relaxed_in": "r²SCAN", "starting_structure": "a calculated one from the Alexandria database"}, "ground_state": {"method": "r²SCAN", "program": "dft", "energy_above_hull_meV_per_atom": 74, "magnetic_order": "none"}, "notes_on_the_results": {"notes": ["At Y and Rh, a coarser mesh of k-points may change the gradient by up to a quarter, or by 0.04 × 10²¹ V/m² where it is small."]}, "run_times": {"this_property": ["r²SCAN single point with electric field gradients (10 atoms, 1,728 k-points): 17 s on 16 vCPUs (AMD EPYC).", "r²SCAN single point with electric field gradients (10 atoms, 792 k-points): 27 s on 4 vCPUs (AMD EPYC).", "Together these used 6.3 vCPU-minutes."]}}